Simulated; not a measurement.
{"formula": "GdN", "space_group": "Fm-3m", "property": "formation and cohesive energy", "units": {"formation energy": "eV per atom", "cohesive energy": "eV per atom"}, "notes": ["The measured volume is a single paper's, mostly at room temperature, and other papers' can differ from it by 1 or 2%.", "These energies are for 0 K, without zero-point motion, and without spin–orbit coupling unless their method names it.", "The starting structure is a measured one from the Crystallography Open Database, with 2 atoms in the primitive cell.", "Each ground state has the lowest of a few collinear magnetic orders, which needn't be the real crystal's.", "A method without structure_from relaxed the crystal itself. Its time sums all of its runs on this crystal, with any search of magnetic orders. A method with structure_from starts from that ground state, whose runs its time leaves out, and so does one with relaxed_again_from, which then relaxes the crystal by its own method. Runs on elements and free atoms, which many crystals share, are mostly left out too. Machines differ, so like runs' times can differ severalfold. K-points are counted before symmetry."], "calculated": {"the local density approximation": [{"method": "LDA", "program": "our DFT code", "notes": ["Its PAW files were made for PBE, and in tests two programs' LDA formation energies typically differed by 0.01 eV per atom, and by 0.02 in oxides."], "values": {"formation energy": -1.896}, "volume_above_measured_percent": -6.9, "magnetic_order": "ferromagnetic, undecided", "vCPU_hours": 0.41, "longest_run": "Our DFT code, LDA relaxation (4 atoms, 4,096 k-points, spin-polarised, 5 steps): 32 s on 16 vCPUs (Intel Xeon)", "notes_on_the_results": {"notes": ["Its formation energy is from hcp Gd (space group P6_3/mmc, antiferromagnetic in LDA, unlike the real metal) and N₂ molecules."]}}], "GGAs": [{"method": "AM05", "program": "VASP 6.6.1", "notes": ["H₂ and N₂ may have been run in smaller boxes in this functional, which moves their energies by about 4 and 3 meV per atom."], "values": {"formation energy": -1.601}, "volume_above_measured_percent": -4.3, "magnetic_order": "ferromagnetic, undecided", "notes_on_the_results": {"notes": ["Its formation energy is from hcp Gd (space group P6_3/mmc, antiferromagnetic in AM05, unlike the real metal) and N₂ molecules."]}}, {"method": "BLYP", "program": "our DFT code", "values": {"formation energy": -1.569}, "volume_above_measured_percent": 2.9, "magnetic_order": "antiferromagnetic", "vCPU_hours": 0.27, "longest_run": "Our DFT code, BLYP relaxation (4 atoms, 4,096 k-points, spin-polarised, 5 steps): 27 s on 16 vCPUs (AMD EPYC)", "notes_on_the_results": {"notes": ["Its formation energy is from hcp Gd (space group P6_3/mmc, antiferromagnetic in BLYP, unlike the real metal) and N₂ molecules."]}}, {"method": "PBE", "program": "VASP 6.6.1", "values": {"formation energy": -1.559}, "volume_above_measured_percent": -0.7, "magnetic_order": "ferromagnetic, undecided", "notes_on_the_results": {"notes": ["Its formation energy is from hcp Gd (space group P6_3/mmc, antiferromagnetic in PBE, unlike the real metal) and N₂ molecules."]}}, {"method": "PBE", "program": "our DFT code", "values": {"formation energy": -1.555}, "volume_above_measured_percent": -0.9, "magnetic_order": "ferromagnetic", "vCPU_hours": 0.53, "longest_run": "Our DFT code, PBE relaxation (8 atoms, 2,048 k-points, spin-polarised, 5 steps): 53 s on 16 vCPUs (AMD EPYC)", "notes_on_the_results": {"notes": ["Its formation energy is from hcp Gd (space group P6_3/mmc, antiferromagnetic in PBE, unlike the real metal) and N₂ molecules."]}}, {"method": "PBEsol", "program": "our DFT code", "values": {"formation energy": -1.707}, "volume_above_measured_percent": -4.5, "magnetic_order": "ferromagnetic", "vCPU_hours": 0.69, "longest_run": "Our DFT code, PBEsol relaxation (8 atoms, 2,048 k-points, spin-polarised, 5 steps): 76 s on 16 vCPUs (AMD EPYC)", "notes_on_the_results": {"notes": ["Its formation energy is from hcp Gd (space group P6_3/mmc, antiferromagnetic in PBEsol, unlike the real metal) and N₂ molecules."]}}, {"method": "PBEsol", "program": "VASP 6.6.1", "values": {"formation energy": -1.717}, "volume_above_measured_percent": -4.4, "magnetic_order": "ferromagnetic, undecided", "notes_on_the_results": {"notes": ["Its formation energy is from hcp Gd (space group P6_3/mmc, antiferromagnetic in PBEsol, unlike the real metal) and N₂ molecules."]}}, {"method": "revPBE", "program": "our DFT code", "values": {"formation energy": -1.417}, "volume_above_measured_percent": 0.8, "magnetic_order": "ferromagnetic", "vCPU_hours": 0.58, "longest_run": "Our DFT code, revPBE relaxation (8 atoms, 2,048 k-points, spin-polarised, 5 steps): 52 s on 16 vCPUs (AMD EPYC)"}, {"method": "RPBE", "program": "our DFT code", "values": {"formation energy": -1.393}, "volume_above_measured_percent": 1.5, "magnetic_order": "ferromagnetic, undecided", "vCPU_hours": 0.35, "longest_run": "Our DFT code, RPBE relaxation (4 atoms, 4,096 k-points, spin-polarised, 5 steps): 29 s on 16 vCPUs (AMD EPYC)"}], "GGAs with dispersion forces": [{"method": "BEEF-vdW", "program": "VASP 6.6.1", "values": {"formation energy": -1.531}, "volume_above_measured_percent": 0.8, "magnetic_order": "ferromagnetic, undecided", "notes_on_the_results": {"notes": ["Its formation energy is from hcp Gd (space group P6_3/mmc, antiferromagnetic in BEEF-vdW, unlike the real metal) and N₂ molecules."]}}, {"method": "optB86b-vdW", "program": "VASP 6.6.1", "values": {"formation energy": -1.786}, "volume_above_measured_percent": -2.5, "magnetic_order": "ferromagnetic, undecided", "notes_on_the_results": {"notes": ["Its formation energy is from hcp Gd (space group P6_3/mmc, antiferromagnetic in optB86b-vdW, unlike the real metal) and N₂ molecules."]}}, {"method": "optB88-vdW", "program": "VASP 6.6.1", "values": {"formation energy": -1.81}, "volume_above_measured_percent": -1.3, "magnetic_order": "ferromagnetic, undecided", "notes_on_the_results": {"notes": ["Its formation energy is from hcp Gd (space group P6_3/mmc, antiferromagnetic in optB88-vdW, unlike the real metal) and N₂ molecules."]}}, {"method": "PBE+D3", "program": "our DFT code", "values": {"formation energy": -1.708}, "volume_above_measured_percent": -3.6, "magnetic_order": "ferromagnetic", "vCPU_hours": 0.72, "longest_run": "Our DFT code, PBE+D3 relaxation (4 atoms, 4,096 k-points, spin-polarised, 5 steps): 65 s on 16 vCPUs (AMD EPYC)", "notes_on_the_results": {"notes": ["Its formation energy is from hcp Gd (space group P6_3/mmc, antiferromagnetic in PBE+D3, unlike the real metal) and N₂ molecules."]}}, {"method": "rev-vdW-DF2", "program": "VASP 6.6.1", "values": {"formation energy": -1.757}, "volume_above_measured_percent": -2.3, "magnetic_order": "ferromagnetic, undecided", "notes_on_the_results": {"notes": ["Its formation energy is from hcp Gd (space group P6_3/mmc, antiferromagnetic in rev-vdW-DF2, unlike the real metal) and N₂ molecules."]}}, {"method": "revPBE+D3", "program": "our DFT code", "values": {"formation energy": -1.712}, "volume_above_measured_percent": -4.3, "magnetic_order": "ferromagnetic", "vCPU_hours": 1.3, "longest_run": "Our DFT code, revPBE+D3 relaxation (4 atoms, 4,096 k-points, spin-polarised, 5 steps): 2.2 min on 16 vCPUs (AMD EPYC)", "notes_on_the_results": {"notes": ["Its formation energy is from hcp Gd (space group P6_3/mmc, antiferromagnetic in revPBE+D3, unlike the real metal) and N₂ molecules."]}}, {"method": "rVV10", "program": "VASP 6.6.1", "values": {"formation energy": -1.694}, "volume_above_measured_percent": 0.8, "magnetic_order": "ferromagnetic, undecided", "notes_on_the_results": {"notes": ["Its formation energy is from hcp Gd (space group P6_3/mmc, antiferromagnetic in rVV10, unlike the real metal) and N₂ molecules."]}}, {"method": "vdW-DF-cx", "program": "VASP 6.6.1", "values": {"formation energy": -1.78}, "volume_above_measured_percent": -3.6, "magnetic_order": "ferromagnetic, undecided", "notes_on_the_results": {"notes": ["Its formation energy is from hcp Gd (space group P6_3/mmc, antiferromagnetic in vdW-DF-cx, unlike the real metal) and N₂ molecules."]}}, {"method": "vdW-DF2", "program": "VASP 6.6.1", "values": {"formation energy": -1.675}, "volume_above_measured_percent": 5.5, "magnetic_order": "antiferromagnetic, undecided", "notes_on_the_results": {"notes": ["Its formation energy is from hcp Gd (space group P6_3/mmc, antiferromagnetic in vdW-DF2, unlike the real metal) and N₂ molecules."]}}, {"method": "vdW-DF3-opt2", "program": "VASP 6.6.1", "values": {"formation energy": -1.787}, "volume_above_measured_percent": -2.6, "magnetic_order": "ferromagnetic, undecided", "notes_on_the_results": {"notes": ["Its formation energy is from hcp Gd (space group P6_3/mmc, antiferromagnetic in vdW-DF3-opt2, unlike the real metal) and N₂ molecules."]}}], "meta-GGAs": [{"method": "LAK", "program": "VASP 6.6.1", "values": {"formation energy": -1.625}, "volume_above_measured_percent": 1.7, "magnetic_order": "ferromagnetic, undecided"}, {"method": "r²SCAN", "program": "our DFT code", "values": {"formation energy": -1.779, "cohesive energy": 6.18}, "volume_above_measured_percent": -1.5, "magnetic_order": "ferromagnetic", "vCPU_hours": 0.33, "longest_run": "Our DFT code, r²SCAN single point (8 atoms, 2,048 k-points, spin-polarised): 24 s on 16 vCPUs (AMD EPYC)"}, {"method": "r²SCAN", "program": "VASP 6.6.1", "values": {"formation energy": -1.784, "cohesive energy": 6.18}, "volume_above_measured_percent": -1.5, "magnetic_order": "ferromagnetic"}, {"method": "r²SCAN", "program": "ABINIT 10.8.3", "notes": ["With this program's PAW files, the formation energies of some oxides, nitrides and fluorides lay 0.04 to 0.07 eV per atom from another program's in tests."], "values": {"formation energy": -1.714}, "volume_above_measured_percent": 0.0, "magnetic_order": "ferromagnetic, undecided"}, {"method": "r²SCAN+D3", "program": "our DFT code", "values": {"formation energy": -1.858}, "volume_above_measured_percent": -2.7, "magnetic_order": "ferromagnetic", "vCPU_hours": 1.4, "longest_run": "Our DFT code, r²SCAN+D3 relaxation (8 atoms, 2,048 k-points, spin-polarised, 5 steps): 2.7 min on 16 vCPUs (Intel Xeon)"}, {"method": "r²SCAN+D4", "program": "our DFT code", "values": {"formation energy": -1.858}, "volume_above_measured_percent": -2.4, "magnetic_order": "ferromagnetic", "vCPU_hours": 1.8, "longest_run": "Our DFT code, r²SCAN+D4 relaxation (8 atoms, 2,048 k-points, spin-polarised, 5 steps): 4.4 min on 16 vCPUs (Intel Xeon)"}, {"method": "r²SCAN+rVV10", "program": "our DFT code", "values": {"formation energy": -1.862, "cohesive energy": 6.41}, "volume_above_measured_percent": -2.4, "magnetic_order": "ferromagnetic", "vCPU_hours": 1.1, "longest_run": "Our DFT code, r²SCAN+rVV10 relaxation (8 atoms, 2,048 k-points, spin-polarised, 5 steps): 1.9 min on 16 vCPUs (AMD EPYC)"}], "hybrid functionals": [{"method": "B3LYP", "program": "our DFT code", "values": {"formation energy": -1.672}, "volume_above_measured_percent": 1.5, "magnetic_order": "ferromagnetic", "vCPU_hours": 6.2, "longest_run": "Our DFT code, B3LYP relaxation (4 atoms, 864 k-points, spin-polarised, 6 steps): 8.6 min on 16 vCPUs (AMD EPYC)"}, {"method": "HSE06", "program": "our DFT code", "values": {"formation energy": -1.601}, "volume_above_measured_percent": -1.3, "magnetic_order": "ferromagnetic, undecided", "vCPU_hours": 5.0, "longest_run": "Our DFT code, HSE06 relaxation (2 atoms, 12×12×12 k-mesh, spin-polarised, 4 steps): 9.5 min on 16 vCPUs (Intel Xeon)"}, {"method": "HSE06+D3", "program": "our DFT code", "values": {"formation energy": -1.8}, "volume_above_measured_percent": -4.9, "magnetic_order": "ferromagnetic, undecided", "vCPU_hours": 6.6, "longest_run": "Our DFT code, HSE06+D3 relaxation (4 atoms, 864 k-points, spin-polarised, 6 steps): 8.7 min on 16 vCPUs (AMD EPYC)"}, {"method": "HSEsol", "program": "our DFT code", "values": {"formation energy": -1.729}, "volume_above_measured_percent": -3.6, "magnetic_order": "ferromagnetic, undecided", "vCPU_hours": 6.8, "longest_run": "Our DFT code, HSEsol relaxation (4 atoms, 864 k-points, spin-polarised, 6 steps): 11 min on 16 vCPUs (AMD EPYC)"}, {"method": "PBE0", "program": "our DFT code", "values": {"formation energy": -1.613}, "volume_above_measured_percent": -1.2, "magnetic_order": "ferromagnetic", "vCPU_hours": 8.5, "longest_run": "Our DFT code, PBE0 relaxation (4 atoms, 864 k-points, spin-polarised, 4 steps): 12 min on 16 vCPUs (AMD EPYC)"}, {"method": "r²SCAN0", "program": "our DFT code", "values": {"formation energy": -1.746}, "volume_above_measured_percent": -1.3, "magnetic_order": "ferromagnetic", "vCPU_hours": 7.3, "longest_run": "Our DFT code, r²SCAN0 single point (4 atoms, 864 k-points, spin-polarised): 8.0 min on 16 vCPUs (Intel Xeon)", "notes_on_the_results": {"notes": ["Its formation energy is from hcp Gd (space group P6_3/mmc, antiferromagnetic in the lowest state that our search found in r²SCAN0, unlike the real metal) and N₂ molecules."]}}, {"method": "r²SCANh", "program": "our DFT code", "values": {"formation energy": -1.763}, "volume_above_measured_percent": -1.4, "magnetic_order": "ferromagnetic, undecided", "vCPU_hours": 7.1, "longest_run": "Our DFT code, r²SCANh relaxation (4 atoms, 864 k-points, spin-polarised, 4 steps): 6.7 min on 16 vCPUs (AMD EPYC)"}]}, "without_a_value": [{"methods": ["SCAN in VASP"], "why": "Our set-up doesn't run it."}, {"methods": ["revTPSS in VASP"], "why": "Our set-up doesn't run it."}, {"methods": ["MS2 in VASP"], "why": "Our set-up doesn't run it."}, {"methods": ["r²SCAN-L in VASP"], "why": "Our set-up doesn't run it."}, {"methods": ["OFR2 in VASP"], "why": "Our set-up doesn't run it."}]}